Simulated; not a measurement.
{"formula": "Cs2Sc2TeSe3", "space_group": "P3m1", "property": "effective masses", "method": {"name": "r²SCAN+rVV10 without spin–orbit coupling or phonons, as the bare bands' conductivity masses, averaged over each edge's carriers at 300 K", "program": "The DFT code and BoltzTraP2 26.3.1", "known_error": "In our tests against HSE06 with spin–orbit coupling, r²SCAN's mean masses were 8% off for the electrons of 12 semiconductors and 13% off for the holes of nine, which were mostly too light."}, "notes": ["A carrier's mass is the harmonic mean over directions.", "The distance to the next band is the least at one k-point, among the states within 0.1 eV of the edge.", "Spin–orbit coupling on its heavy atoms can change the masses markedly.", "Spin–orbit coupling splits a degenerate valence top, and can make the holes' density-of-states mass lighter.", "Values are capped at 50 mₑ. A heavier mass is only rough, and the interpolation's noise can make it far too light.", "The remaining notes are on the crystal's structure and ground state.", "Without spin–orbit coupling, a narrow gap in r²SCAN+rVV10 of a compound of Sb, Te, Hg or Tl can be too wide as well as too narrow.", "With spin–orbit coupling a gap in r²SCAN+rVV10 is usually too narrow, so it needn't be nearer the real one than the gap without."], "structure": {"cell": {"a": 4.083, "c": 16.743}, "sites": [["Cs", "1a", 0, 0, 0], ["Cs", "1b", "1/3", "2/3", 0.4861], ["Sc", "1c", "2/3", "1/3", 0.2433], ["Sc", "1c", "2/3", "1/3", 0.7586], ["Te", "1a", 0, 0, 0.6562], ["Se", "1a", 0, 0, 0.3295], ["Se", "1b", "1/3", "2/3", 0.1574], ["Se", "1b", "1/3", "2/3", 0.8431]], "relaxed_in": "r²SCAN+rVV10", "starting_structure": "a calculated one from the Open Quantum Materials Database"}, "values": {"electron_mass_mₑ": 0.66, "electron_masses_by_direction_mₑ": {"in the ab plane": 0.58, "along c": 0.91}, "electron_density_of_states_mass_mₑ": 1.6, "effective_density_of_conduction_states_at_300_K_per_cm3": 4.9e+19, "conduction_bottom_at": "M", "distance_to_the_next_conduction_band_eV": 0.17, "hole_mass_mₑ": 0.56, "hole_masses_by_direction_mₑ": {"in the ab plane": 0.37, "along c": "over 50"}, "hole_density_of_states_mass_mₑ": 1.5, "effective_density_of_valence_states_at_300_K_per_cm3": 4.7e+19, "valence_top_at": "Γ", "distance_to_the_next_valence_band_eV": 0.0}, "ground_state": {"method": "r²SCAN+rVV10", "program": "dft", "energy_above_hull_meV_per_atom": 12, "magnetic_order": "none"}, "notes_on_the_results": {"notes": ["Holes, whose edge lies at Γ: 0.37 mₑ in the ab plane and over 82000 along c, with a harmonic mean of 0.56. Their density-of-states mass, with all bands and valleys, is 1.52 mₑ. Two bands meet at the edge, to within 5 meV."]}, "run_times": {"this_property": ["r²SCAN+rVV10 single point with band energies, 2 runs (8 atoms, 144 k-points): 26 s (bands at 1 k-point) and 37 s (bands at 36 k-points) on 4 vCPUs (Intel Xeon).", "r²SCAN+rVV10 single point with band energies, 5 runs (8 atoms, 144 k-points): from 14 s (bands at 103 k-points) to 24 s (bands at 320 k-points) on 16 vCPUs (Intel Xeon), summing to 1.7 min.", "BoltzTraP2, band interpolation and Boltzmann transport (8 atoms, 4 bands, 428 irreducible k-points): 29 s on 4 vCPUs (Intel Xeon).", "Together these used 33 vCPU-minutes."]}}